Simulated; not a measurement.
{"series": "Loss of L from Hf(OMe)4L as a neutral molecule, in the gas", "what_changes": "the ligand L", "about": "These values are gathered from the members' own records, and the series may have further members that aren't given here. A pair of members is compared in the methods that have both. The methods disagree on it if two put it in opposite orders, each by more than any stated margin, and it's otherwise too close to tell if one is within that margin. Signs are counted likewise. A percentage is null where the mean size is within the margin. Agreement between methods doesn't show that they're right.", "quantities": [{"quantity": "the reaction's enthalpy at 298 K, in kJ/mol", "methods_and_checks": ["Single points, in Gaussian bases, on PBE0-D3(BJ) structures, with shared vibrational and spin–orbit terms. CCSD(T) is in a triple-zeta basis, with MP2's correction to quadruple zeta. A member may never have been made. The check that follows covers only the members that are marked as within it. On 25 measured binding enthalpies of neutral ligands (mostly CO on transition metals, and amines and ethers on group 13), ωB97M-V is off by a mean of 13 kJ/mol (12%), and misses the marks that were set beforehand."], "members": [{"member": "Hf(OMe)4(C2H4) (L = C2H4, ethylene)", "note": "In the lowest form found, C2H4 is only loosely held, over 1.3 times the sum of the covalent radii from the centre.", "ωB97M-V": 11.5, "PBE0-D3(BJ)": 10.9, "r²SCAN-D4": 10.8, "ωB97M(2)": 9.6, "CCSD(T)": 10.3}, {"member": "Hf(OMe)4(CO) (L = CO, carbonyl)", "ωB97M-V": 7.0, "PBE0-D3(BJ)": 8.0, "r²SCAN-D4": 9.1, "ωB97M(2)": 6.5, "CCSD(T)": 5.0}, {"member": "Hf(OMe)4(PH3) (L = PH3, phosphine)", "ωB97M-V": 11.8, "PBE0-D3(BJ)": 13.6, "r²SCAN-D4": 13.4, "ωB97M(2)": 12.2, "CCSD(T)": 10.0}, {"member": "Hf(OMe)4(PMe3) (L = PMe3, trimethylphosphine)", "ωB97M-V": 47.2, "PBE0-D3(BJ)": 51.1, "r²SCAN-D4": 49.6, "ωB97M(2)": 49.3, "CCSD(T)": 45.1}, {"member": "Hf(OMe)4(AsH3) (L = AsH3, arsine)", "ωB97M-V": 11.2, "PBE0-D3(BJ)": 11.3, "r²SCAN-D4": 9.8, "ωB97M(2)": 10.4, "CCSD(T)": 10.5}, {"member": "Hf(OMe)4(NH3) (L = NH3, ammine)", "ωB97M-V": 60.0, "PBE0-D3(BJ)": 55.9, "r²SCAN-D4": 59.6, "ωB97M(2)": 60.0, "CCSD(T)": 57.6}, {"member": "Hf(OMe)4(NH2Me) (L = NH2Me, methylamine)", "ωB97M-V": 71.3, "PBE0-D3(BJ)": 65.6, "r²SCAN-D4": 70.3, "ωB97M(2)": 72.5, "CCSD(T)": 70.6}, {"member": "Hf(OMe)4(NHMe2) (L = NHMe2, dimethylamine)", "ωB97M-V": 77.0, "PBE0-D3(BJ)": 69.1, "r²SCAN-D4": 74.2, "ωB97M(2)": 78.8, "CCSD(T)": 77.3}, {"member": "Hf(OMe)4(NMe3) (L = NMe3, trimethylamine)", "ωB97M-V": 78.2, "PBE0-D3(BJ)": 67.7, "r²SCAN-D4": 72.8, "ωB97M(2)": 80.2, "CCSD(T)": 78.9}, {"member": "Hf(OMe)4(py) (L = py, pyridine)", "ωB97M-V": 66.7, "PBE0-D3(BJ)": 61.1, "r²SCAN-D4": 65.6, "ωB97M(2)": 68.7, "CCSD(T)": 66.8}, {"member": "Hf(OMe)4(NCMe) (L = NCMe, acetonitrile)", "ωB97M-V": 27.6, "PBE0-D3(BJ)": 25.2, "r²SCAN-D4": 29.8, "ωB97M(2)": 27.8, "CCSD(T)": 26.3}, {"member": "Hf(OMe)4(OH2) (L = OH2, aqua)", "ωB97M-V": 45.0, "PBE0-D3(BJ)": 39.4, "r²SCAN-D4": 46.5, "ωB97M(2)": 44.6, "CCSD(T)": 42.5}, {"member": "Hf(OMe)4(OMe2) (L = OMe2, dimethyl ether)", "ωB97M-V": 49.3, "PBE0-D3(BJ)": 39.1, "r²SCAN-D4": 46.1, "ωB97M(2)": 49.7, "CCSD(T)": 49.7}, {"member": "Hf(OMe)4(thf) (L = thf, tetrahydrofuran)", "ωB97M-V": 56.7, "PBE0-D3(BJ)": 45.7, "r²SCAN-D4": 52.7, "ωB97M(2)": 56.6, "CCSD(T)": 56.5}, {"member": "Hf(OMe)4(SMe2) (L = SMe2, dimethyl sulfide)", "ωB97M-V": 41.8, "PBE0-D3(BJ)": 40.3, "r²SCAN-D4": 42.6, "ωB97M(2)": 43.0, "CCSD(T)": 39.8}], "agreement": {"margin": 4.0, "all methods": {"on_each_member's_sign": {"agree": 15, "disagree": 0}, "on_each_pair's_order": {"agree": 89, "disagree": 2, "too_close_to_tell": 14}}, "PBE0-D3(BJ) against ωB97M-V": {"on_each_member's_sign": {"agree": 15, "disagree": 0}, "on_each_pair's_order": {"agree": 90, "disagree": 1, "too_close_to_tell": 14}, "mean_difference": -3.89, "mean_absolute_difference_as_percent_of_the_mean_size": 10.9, "mean_absolute_difference_in_changes_between_members_as_percent_of_their_mean_size": 19.0}, "r²SCAN-D4 against ωB97M-V": {"on_each_member's_sign": {"agree": 15, "disagree": 0}, "on_each_pair's_order": {"agree": 90, "disagree": 0, "too_close_to_tell": 15}, "mean_difference": -0.627, "mean_absolute_difference_as_percent_of_the_mean_size": 4.6, "mean_absolute_difference_in_changes_between_members_as_percent_of_their_mean_size": 9.7}, "ωB97M(2) against ωB97M-V": {"on_each_member's_sign": {"agree": 15, "disagree": 0}, "on_each_pair's_order": {"agree": 94, "disagree": 0, "too_close_to_tell": 11}, "mean_difference": 0.507, "mean_absolute_difference_as_percent_of_the_mean_size": 2.3, "mean_absolute_difference_in_changes_between_members_as_percent_of_their_mean_size": 4.7}, "CCSD(T) against ωB97M-V": {"on_each_member's_sign": {"agree": 15, "disagree": 0}, "on_each_pair's_order": {"agree": 96, "disagree": 0, "too_close_to_tell": 9}, "mean_difference": -1.03, "mean_absolute_difference_as_percent_of_the_mean_size": 2.8, "mean_absolute_difference_in_changes_between_members_as_percent_of_their_mean_size": 4.4}}}, {"quantity": "the length of the bond that breaks, in Å", "methods_and_checks": ["Relaxed in PBE0-D3(BJ), in the DFT code. On 33 measured gas-phase bond lengths, PBE0-D3(BJ) is off by a mean of 0.009 Å (0.5%), and passes the marks that were set beforehand."], "members": [{"member": "Hf(OMe)4(CO) (L = CO, carbonyl)", "PBE0-D3(BJ)": 2.897}, {"member": "Hf(OMe)4(PH3) (L = PH3, phosphine)", "PBE0-D3(BJ)": 3.092}, {"member": "Hf(OMe)4(PMe3) (L = PMe3, trimethylphosphine)", "PBE0-D3(BJ)": 2.836}, {"member": "Hf(OMe)4(AsH3) (L = AsH3, arsine)", "PBE0-D3(BJ)": 3.603}, {"member": "Hf(OMe)4(NH3) (L = NH3, ammine)", "PBE0-D3(BJ)": 2.415}, {"member": "Hf(OMe)4(NH2Me) (L = NH2Me, methylamine)", "PBE0-D3(BJ)": 2.409}, {"member": "Hf(OMe)4(NHMe2) (L = NHMe2, dimethylamine)", "PBE0-D3(BJ)": 2.428}, {"member": "Hf(OMe)4(NMe3) (L = NMe3, trimethylamine)", "PBE0-D3(BJ)": 2.464}, {"member": "Hf(OMe)4(py) (L = py, pyridine)", "PBE0-D3(BJ)": 2.445}, {"member": "Hf(OMe)4(NCMe) (L = NCMe, acetonitrile)", "PBE0-D3(BJ)": 2.47}, {"member": "Hf(OMe)4(OH2) (L = OH2, aqua)", "PBE0-D3(BJ)": 2.408}, {"member": "Hf(OMe)4(OMe2) (L = OMe2, dimethyl ether)", "PBE0-D3(BJ)": 2.39}, {"member": "Hf(OMe)4(thf) (L = thf, tetrahydrofuran)", "PBE0-D3(BJ)": 2.396}, {"member": "Hf(OMe)4(SMe2) (L = SMe2, dimethyl sulfide)", "PBE0-D3(BJ)": 2.875}]}]}